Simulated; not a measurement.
{"formula": "Ag2In2TeS3", "space_group": "C2", "property": "spin–orbit splittings at the band edges", "method": {"name": "r²SCAN with spin–orbit coupling", "program": "dft", "known_error": "In our tests on 11 semiconductors with no atom heavier than tellurium, r²SCAN's split-off energies were typically 5% under the measured ones (in Carrier and Wei, arXiv:cond-mat/0403409), while its gaps are usually too narrow, and its spin splittings have had only one test against measurement (Sakano et al., arXiv:1205.3005)."}, "notes": ["The bands, and so the gap, were made self-consistent with spin–orbit coupling, with no atom moved.", "Coordinates of k are in the reciprocal axes of the conventional cell.", "The remaining notes are on the crystal's structure and ground state.", "r²SCAN+rVV10 puts Cu's and Ag's filled d levels too high, so such a compound's gap is typically 0.6 to 1.1 eV too narrow, and can close."], "caution": "Some of these results are doubtful; see the notes after them.", "values": {"r²SCAN_gap_without_the_coupling_eV": 0.77, "r²SCAN_gap_with_the_coupling_eV": 0.74, "valence_top_at": "near k = (0.01, 0, 0)", "conduction_bottom_at": "near k = (0.01, 0, 0)", "valence_split_off_energy_eV": 0.16, "valence_spin_splitting_meV": 9, "valence_spin_splitting_coefficient_α_eV_Å": 0.46, "conduction_spin_splitting_meV": 5, "conduction_spin_splitting_coefficient_α_eV_Å": 0.46}, "structure": {"cell": {"a": 13.008, "b": 5.934, "c": 6.09, "beta": 116.73}, "sites": [["Ag", "4c", 0.1423, 0, 0.8636], ["In", "4c", 0.1276, 0.4637, 0.3884], ["Te", "2a", 0, 0.7439, 0], ["S", "2b", 0, 0.2299, 0.5], ["S", "4c", 0.2489, 0.2187, 0.2668]], "relaxed_in": "r²SCAN+rVV10", "starting_structure": "a calculated one, made by putting other elements into a structure from the Materials Project or the Crystallography Open Database and relaxing it with the learned potential PET-OMat"}, "ground_state": {"method": "r²SCAN+rVV10", "program": "dft", "energy_above_hull_meV_per_atom": 43, "magnetic_order": "none"}, "notes_on_the_results": {"notes": ["r²SCAN's gap with the coupling, 0.74 eV, is well under HSE06's with spin–orbit coupling, 1.27, which can make the spin splittings many times too large.", "Without the coupling, the valence edge at Γ has three levels within 248 meV. With it, the second pair of levels there lies 137 meV lower than the first, and the third 304 meV lower. That fits one threefold level which the crystal field has split, with a split-off energy of 156 meV, though the levels' orbitals weren't examined.", "Without the coupling, the conduction edge isn't a threefold level that lies clear of the other bands, so it gets no split-off energy.", "Spins at the valence edge: the band's two branches lie 8.7 meV apart. The edge lies 0.012 Å⁻¹ from Γ, where time reversal makes them meet, and 2.3 meV higher than the band there. Near Γ they part by 2αk, with a linear coefficient α of 0.46 eV Å roughly along [1 0 2], 0.21 along [0 1 0], and next to nothing at right angles to both. The spins mix Rashba's pattern with a radial one. Their component along any one axis makes up at most 84% of their squared length, with each direction of k weighted by its splitting squared.", "Spins at the conduction edge: the band's two branches lie 5.1 meV apart. The edge lies 0.006 Å⁻¹ from Γ, where time reversal makes them meet, and 1.4 meV lower than the band there. Near Γ they part by 2αk, with a linear coefficient α of 0.46 eV Å roughly along [2 0 3], 0.34 roughly along [0 0 1], and next to nothing at right angles to both. The spins circle round the point at right angles to k, in Rashba's pattern. Their component along any one axis makes up at most 64% of their squared length, with each direction of k weighted by its splitting squared."]}, "run_times": {"this_property": ["r²SCAN single point, 2 runs (8 atoms): 12 s (48 k-points) and 28 s (200 k-points) on 4 vCPUs (Intel Xeon).", "r²SCAN single point with band energies (8 atoms, 120 k-points, bands at 194 k-points): 13 s on 16 vCPUs (AMD EPYC).", "r²SCAN single point with band energies (8 atoms, 120 k-points, bands at 5 k-points): 18 s on 4 vCPUs (Intel Xeon).", "r²SCAN+SOC single point with band energies (8 atoms, 75 k-points, with a search for the band edges): 72 s on 16 vCPUs (AMD EPYC).", "Together these used 27 vCPU-minutes."]}}